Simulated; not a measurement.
{"formula": "CuInSiTe4", "space_group": "I-4", "property": "band gap under pressure", "method": {"name": "r²SCAN+rVV10, from cells of slightly less and more volume with the shape and atoms relaxed, at 0 K", "program": "dft", "known_error": "In our tests of r²SCAN on nine mostly stiff crystals without moments, the gap's dE/d ln V was on average 1.0 eV from the measured one and its dE/dP 7 meV per GPa, though a soft crystal's error per GPa can be many times that."}, "notes": ["The slopes leave out spin–orbit coupling, which can change them.", "The remaining notes are on the crystal's structure and ground state.", "r²SCAN+rVV10 puts Cu's and Ag's filled d levels too high, so such a compound's gap is typically 0.6 to 1.1 eV too narrow, and can close.", "With spin–orbit coupling a gap in r²SCAN+rVV10 is usually too narrow, so it needn't be nearer the real one than the gap without."], "caution": "Some of these results are doubtful; see the notes after them.", "values": {"gap_slope_with_pressure_meV_per_GPa": null, "gap_slope_with_log_volume_eV": null, "least_direct_gap_slope_with_log_volume_eV": null, "hydrostatic_bulk_modulus_GPa": 34.3}, "structure": {"cell": {"a": 6.192, "c": 11.266}, "sites": [["Cu", "2a", 0, 0, 0], ["In", "2b", 0, 0, 0.5], ["Si", "2c", 0, 0.5, 0.25], ["Te", "8g", 0.2335, 0.2324, 0.1383]], "relaxed_in": "r²SCAN+rVV10", "starting_structure": "a calculated one, made by putting other elements into a structure from the Materials Project or the Crystallography Open Database and relaxing it with the learned potential PET-OMat"}, "ground_state": {"method": "r²SCAN+rVV10", "program": "dft", "energy_above_hull_meV_per_atom": 18, "band_gap_eV": 1.24, "band_gap_with_spin_orbit_eV": 1.04, "magnetic_order": "none"}, "notes_on_the_results": {"notes": ["With 2% less and more volume (steps of 0.02 in ln V), and the shape and atoms relaxed, the pressure changes by +0.72 and −0.66 GPa, which is a bulk modulus of 34.3 GPa. Each 1% of volume changes a by 0.37% and c by 0.26%.", "The r²SCAN+rVV10 gap changes by −66 meV when squeezed and by +44 meV when stretched. Those make no single slope. The squeezed side alone gives a dE/d ln V of 3.29 eV and the stretched side 2.18, and neither counts as a result.", "The least direct gap changes by +9 meV when squeezed and by −40 meV when stretched. Those make no single slope. The squeezed side alone gives a dE/d ln V of −0.46 eV and the stretched side −2.00, and neither counts as a result."]}, "run_times": {"this_property": ["r²SCAN+rVV10 relaxation in a fixed cell, 5 runs (7 atoms, 200 k-points): from 9 s (1 step) to 17 s (4 steps) on 16 vCPUs (AMD EPYC), summing to 64 s.", "r²SCAN+rVV10 single point with band energies, 3 runs (7 atoms, 4×4×4 k-mesh, bands at 45 k-points): 20 to 22 s each on 4 vCPUs (AMD EPYC), summing to 62 s.", "Together these used 21 vCPU-minutes."]}}